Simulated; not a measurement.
{"material": "Pd(001) on Na₂O(111) (antifluorite structure)", "family": "metal films on oxides and halides", "design": {"metal": "Pd(001)", "substrate": "Na2O(111)"}, "interface": "Pd(001) on Na₂O(111) (antifluorite structure)", "metal_structure": "fcc", "model": "A clean film on a clean face, at 0 K. It is strained to a common cell with at least six of its atoms to a layer, and never to a smaller one or a multiple of that, even where the two lattices match, so it usually meets the face at many different sites. The work of adhesion is the work to part them, or twice the metal's surface energy if that is less. The contact angle follows from it by the Young–Dupré equation.", "method": "r²SCAN+rVV10 with PAW at 450 eV, in the DFT code. The learned potential PET-MAD searched for the face's reconstruction and the film's placing, and DFT relaxed the lowest that it found, with the ceramic's lower half held and the film's outer layers rigid. There is no dipole correction. Each material's crystal and surface energy, and an insulator's band edges, were calculated once beforehand, and aren't among this design's timed runs.", "check_against_measurements": {"summary": "The work of adhesion was compared with published wetting, mostly read at second hand (Harding 1970, Ogino 1973, Li 1992, Gladkikh 2015, and others). Nearly all is of liquid drops, whose works were divided by 0.78, the median ratio of the liquids' measured tensions to the calculated surface energies. On 46 pairs, changes were 0.73 J/m² off, against 0.84 for predicting none, but changes of substrate alone were no better than predicting none, and Fe, Co and Ni on silica came out about 1 J/m² too low. So the least change is supported only for a change of metal. A single contact angle, fitted to all pairs, does better, at 0.60. Pairs that reacted in the laboratory were left out, though some are allowed here, such as Ti on MgO. The angle was not scored, and the height and the barrier are unchecked. Three pairs that were found later, on Y₂O₃ and BaTiO₃, were missed by 0.4 to 0.6 J/m², and leave those figures nearly as they are. Only 16 of the listed crystals were compared, so the rest are unchecked, as are films of Sb, Bi and compounds.", "properties": {"work of adhesion": {"bar": "missed, with an error in a change of 0.73 J/m² where at most 0.45 was allowed, and 73% of signs right where 80% were needed", "least_change_taken_as_resolved": "0.8 J/m²"}}, "failed": {"a work of adhesion's change between two substrates": "an error in a change of 0.68 J/m², against a bar of 0.45 and 0.60 for predicting no change"}}, "known_limit": "The work to part is the strained film's, while the metal's surface energy is the unstrained one. The contact angle, the cap on the work of adhesion and any interface energy therefore mix the two, and may be biased where the strain changes the film's area by over 5%, as it does in this cell. The size of that bias wasn't calculated.", "work_of_adhesion_J_per_m2": 0.76, "work_to_part_J_per_m2": 0.76, "work_to_part_before_sides_relax_J_per_m2": 0.82, "work_to_part_by_PET_MAD_J_per_m2": 0.52, "given_back_as_sides_relax_J_per_m2": {"film": 0.02, "ceramic": 0.04}, "contact_angle_degrees": 129, "metal_surface_energy_J_per_m2": 2.1, "ceramic_surface_energy_mean_of_both_faces_J_per_m2": 0.49, "first_layer_above_highest_ceramic_atom_angstrom": 2.59, "first_layer_to_nearest_ceramic_atom": {"Pd–Na": {"least_angstrom": 2.8, "mean_angstrom": 2.98, "film_atoms": 15, "film_atoms_near_the_least": 12, "near_means_within_angstrom": 0.35}, "Pd–O": {"least_angstrom": 3.38, "mean_angstrom": 3.84, "film_atoms": 15, "film_atoms_near_the_least": 6, "near_means_within_angstrom": 0.35}}, "in_the_top_angstrom_of_a_cell_of_the_bare_face": "1 Na and 1 O", "area_angstrom2": 103.9, "film_principal_strains": [-0.0248, -0.0616], "angle_as_laid_between_film_shortest_in_plane_bond_and_face_shortest_repeat_degrees": 0.0, "k_mesh": [3, 2, 1], "electron_barrier_with_HSE06_edges_eV": 2.53, "ceramic_HSE06_gap_on_its_mesh_eV": 3.55, "barrier_range_over_the_middle_atoms_eV": 0.17, "barrier_definition": "The bulk's HSE06 conduction edge, lined up on the electrostatic potential at the slab's middle atoms, less the slab's r²SCAN+rVV10 Fermi level. The range is the span of those atoms' line-ups. That span is between single sites of a thin, relaxed slab, and isn't the mean's error. In 173 test designs the innermost atoms alone moved the mean by at most about 0.25 eV.", "bulk_HSE06_and_r2SCAN_edges_seconds_on_16_CPUs": 11, "crystals": ["Na₂O is indexed in Fm-3m, with a = 5.478 Å, as DFT relaxed it. It started from the Crystallography Open Database's entry 1010876, which PET-MAD relaxed first."], "structure_relaxed_by_PET_MAD": {"cell_angstrom": [[7.747, 0.0, 0.0], [0.0, 13.418, 0.0], [0.0, 0.0, 28.006]], "elements": ["Na", "Na", "Na", "Na", "Na", "Na", "Na", "Na", "O", "O", "O", "O", "O", "O", "O", "O", "Na", "Na", "Na", "Na", "Na", "Na", "Na", "Na", "Na", "Na", "Na", "Na", "Na", "Na", "Na", "Na", "O", "O", "O", "O", "O", "O", "O", "O", "Na", "Na", "Na", "Na", "Na", "Na", "Na", "Na", "Na", "Na", "Na", "Na", "Na", "Na", "Na", "Na", "O", "O", "O", "O", "O", "O", "O", "O", "Na", "Na", "Na", "Na", "Na", "Na", "Na", "Na", "Pd", "Pd", "Pd", "Pd", "Pd", "Pd", "Pd", "Pd", "Pd", "Pd", "Pd", "Pd", "Pd", "Pd", "Pd", "Pd", "Pd", "Pd", "Pd", "Pd", "Pd", "Pd", "Pd", "Pd", "Pd", "Pd", "Pd", "Pd", "Pd", "Pd", "Pd", "Pd", "Pd", "Pd", "Pd", "Pd", "Pd", "Pd", "Pd", "Pd", "Pd", "Pd", "Pd", "Pd", "Pd", "Pd", "Pd", "Pd", "Pd", "Pd", "Pd", "Pd", "Pd", "Pd", "Pd", "Pd", "Pd", "Pd", "Pd", "Pd"], "positions_angstrom": [[3.872, 8.944, 5.5], [5.809, 12.298, 5.5], [3.872, 2.235, 5.5], [5.809, 5.589, 5.5], [7.745, 8.944, 5.5], [1.935, 12.298, 5.5], [7.745, 2.235, 5.5], [1.935, 5.589, 5.5], [1.935, 7.826, 6.307], [3.872, 11.18, 6.307], [1.935, 1.116, 6.307], [3.872, 4.471, 6.307], [5.809, 7.826, 6.307], [7.746, 11.18, 6.307], [5.809, 1.116, 6.307], [7.745, 4.471, 6.307], [7.745, 6.707, 7.095], [1.935, 10.062, 7.095], [7.745, 13.416, 7.095], [1.935, 3.353, 7.095], [3.872, 6.707, 7.095], [5.809, 10.062, 7.095], [3.872, 13.416, 7.095], [5.809, 3.353, 7.095], [1.936, 7.827, 8.681], [3.873, 11.181, 8.681], [1.936, 1.118, 8.681], [3.873, 4.472, 8.681], [5.81, 7.827, 8.681], [7.747, 11.181, 8.681], [5.81, 1.118, 8.681], [7.747, 4.472, 8.681], [0.0, 6.709, 9.472], [1.937, 10.064, 9.472], [0.0, 0.0, 9.472], [1.937, 3.354, 9.472], [3.873, 6.709, 9.472], [5.81, 10.064, 9.472], [3.873, 0.0, 9.472], [5.81, 3.354, 9.472], [3.873, 8.948, 10.295], [5.815, 12.295, 10.298], [3.873, 2.237, 10.297], [5.812, 5.591, 10.295], [7.747, 8.946, 10.295], [1.931, 12.294, 10.298], [7.747, 2.228, 10.295], [1.935, 5.591, 10.295], [7.747, 6.717, 11.936], [1.933, 10.055, 11.94], [7.746, 13.413, 11.947], [1.93, 3.361, 11.933], [3.872, 6.716, 11.922], [5.813, 10.056, 11.94], [3.873, 13.409, 11.921], [5.815, 3.361, 11.932], [3.872, 8.941, 12.632], [5.806, 12.29, 12.631], [3.872, 2.238, 12.624], [5.809, 5.601, 12.624], [7.745, 8.945, 12.633], [1.937, 12.289, 12.631], [7.745, 2.24, 12.619], [1.936, 5.601, 12.624], [1.958, 7.814, 13.623], [3.875, 11.163, 13.594], [1.964, 1.123, 13.602], [3.874, 4.495, 13.598], [5.791, 7.814, 13.62], [7.747, 11.152, 13.625], [5.783, 1.124, 13.601], [7.746, 4.499, 13.627], [11.607, 22.511, 16.336], [11.602, 19.827, 16.365], [11.602, 17.127, 16.449], [11.605, 14.46, 16.381], [11.6, 25.211, 16.454], [9.022, 22.559, 16.366], [9.019, 19.848, 16.363], [9.025, 17.164, 16.398], [9.016, 14.494, 16.461], [9.024, 25.242, 16.38], [14.191, 22.554, 16.368], [14.185, 19.842, 16.363], [14.18, 17.16, 16.397], [14.192, 14.489, 16.462], [14.177, 25.237, 16.378], [12.895, 23.856, 18.458], [12.892, 21.186, 18.44], [12.894, 18.511, 18.462], [12.892, 15.819, 18.485], [12.892, 13.133, 18.481], [10.307, 23.857, 18.458], [10.311, 21.188, 18.44], [10.307, 18.513, 18.462], [10.311, 15.821, 18.486], [10.31, 13.135, 18.481], [7.728, 23.878, 18.449], [7.728, 21.195, 18.438], [7.727, 18.521, 18.456], [7.728, 15.843, 18.486], [7.727, 13.13, 18.483], [11.6, 22.531, 20.56], [11.6, 19.848, 20.56], [11.6, 17.164, 20.56], [11.6, 14.481, 20.56], [11.6, 25.215, 20.56], [9.018, 22.531, 20.56], [9.018, 19.848, 20.56], [9.018, 17.164, 20.56], [9.018, 14.481, 20.56], [9.018, 25.215, 20.56], [14.182, 22.531, 20.56], [14.182, 19.848, 20.56], [14.182, 17.164, 20.56], [14.182, 14.481, 20.56], [14.182, 25.215, 20.56], [12.891, 23.873, 22.506], [12.891, 21.19, 22.506], [12.891, 18.506, 22.506], [12.891, 15.822, 22.506], [12.891, 13.139, 22.506], [10.309, 23.873, 22.506], [10.309, 21.19, 22.506], [10.309, 18.506, 22.506], [10.309, 15.822, 22.506], [10.309, 13.139, 22.506], [7.726, 23.873, 22.506], [7.726, 21.19, 22.506], [7.726, 18.506, 22.506], [7.726, 15.822, 22.506], [7.726, 13.139, 22.506]]}, "structure_relaxed_by_DFT": {"cell_angstrom": [[7.747, 0.0, 0.0], [0.0, 13.418, 0.0], [0.0, 0.0, 28.006]], "elements": ["Na", "Na", "Na", "Na", "Na", "Na", "Na", "Na", "O", "O", "O", "O", "O", "O", "O", "O", "Na", "Na", "Na", "Na", "Na", "Na", "Na", "Na", "Na", "Na", "Na", "Na", "Na", "Na", "Na", "Na", "O", "O", "O", "O", "O", "O", "O", "O", "Na", "Na", "Na", "Na", "Na", "Na", "Na", "Na", "Na", "Na", "Na", "Na", "Na", "Na", "Na", "Na", "O", "O", "O", "O", "O", "O", "O", "O", "Na", "Na", "Na", "Na", "Na", "Na", "Na", "Na", "Pd", "Pd", "Pd", "Pd", "Pd", "Pd", "Pd", "Pd", "Pd", "Pd", "Pd", "Pd", "Pd", "Pd", "Pd", "Pd", "Pd", "Pd", "Pd", "Pd", "Pd", "Pd", "Pd", "Pd", "Pd", "Pd", "Pd", "Pd", "Pd", "Pd", "Pd", "Pd", "Pd", "Pd", "Pd", "Pd", "Pd", "Pd", "Pd", "Pd", "Pd", "Pd", "Pd", "Pd", "Pd", "Pd", "Pd", "Pd", "Pd", "Pd", "Pd", "Pd", "Pd", "Pd", "Pd", "Pd", "Pd", "Pd", "Pd", "Pd"], "positions_angstrom": [[3.872, 8.944, 5.5], [5.809, 12.298, 5.5], [3.872, 2.235, 5.5], [5.809, 5.589, 5.5], [7.745, 8.944, 5.5], [1.935, 12.298, 5.5], [7.745, 2.235, 5.5], [1.935, 5.589, 5.5], [1.935, 7.826, 6.307], [3.872, 11.18, 6.307], [1.935, 1.116, 6.307], [3.872, 4.471, 6.307], [5.809, 7.826, 6.307], [7.746, 11.18, 6.307], [5.809, 1.116, 6.307], [7.745, 4.471, 6.307], [7.745, 6.707, 7.095], [1.935, 10.062, 7.095], [7.745, 13.416, 7.095], [1.935, 3.353, 7.095], [3.872, 6.707, 7.095], [5.809, 10.062, 7.095], [3.872, 13.416, 7.095], [5.809, 3.353, 7.095], [1.936, 7.827, 8.681], [3.873, 11.181, 8.681], [1.936, 1.118, 8.681], [3.873, 4.472, 8.681], [5.81, 7.827, 8.681], [7.747, 11.181, 8.681], [5.81, 1.118, 8.681], [7.747, 4.472, 8.681], [0.0, 6.709, 9.472], [1.937, 10.064, 9.472], [0.0, 0.0, 9.472], [1.937, 3.354, 9.472], [3.873, 6.709, 9.472], [5.81, 10.064, 9.472], [3.873, 0.0, 9.472], [5.81, 3.354, 9.472], [3.873, 8.949, 10.267], [5.815, 12.299, 10.265], [3.873, 2.237, 10.266], [5.815, 5.592, 10.264], [7.746, 8.944, 10.26], [1.932, 12.3, 10.264], [7.747, 2.233, 10.265], [1.931, 5.592, 10.264], [7.747, 6.723, 11.904], [1.933, 10.053, 11.896], [7.747, 13.406, 11.919], [1.93, 3.365, 11.904], [3.872, 6.716, 11.887], [5.812, 10.054, 11.9], [3.873, 13.406, 11.896], [5.816, 3.363, 11.904], [3.872, 8.944, 12.651], [5.812, 12.283, 12.616], [3.873, 2.233, 12.607], [5.81, 5.606, 12.616], [7.748, 8.941, 12.611], [1.935, 12.283, 12.613], [7.748, 2.24, 12.601], [1.937, 5.606, 12.616], [1.957, 7.822, 13.582], [3.867, 11.165, 13.545], [1.95, 1.126, 13.536], [3.874, 4.513, 13.553], [5.787, 7.82, 13.581], [7.747, 11.122, 13.558], [5.797, 1.123, 13.538], [7.746, 4.518, 13.58], [11.549, 22.53, 16.024], [11.622, 19.836, 16.144], [11.604, 17.146, 16.25], [11.574, 14.478, 16.122], [11.651, 25.224, 16.266], [8.962, 22.544, 16.164], [9.04, 19.834, 16.143], [9.026, 17.153, 16.17], [8.986, 14.488, 16.256], [9.079, 25.237, 16.121], [14.135, 22.54, 16.174], [14.205, 19.826, 16.143], [14.182, 17.144, 16.166], [14.16, 14.482, 16.267], [14.224, 25.233, 16.119], [12.893, 23.852, 18.215], [12.875, 21.192, 18.194], [12.905, 18.515, 18.227], [12.88, 15.818, 18.249], [12.9, 13.133, 18.245], [10.309, 23.856, 18.208], [10.304, 21.197, 18.194], [10.315, 18.519, 18.228], [10.303, 15.819, 18.246], [10.317, 13.138, 18.24], [7.727, 23.88, 18.208], [7.717, 21.186, 18.209], [7.736, 18.511, 18.218], [7.718, 15.838, 18.253], [7.735, 13.116, 18.239], [11.6, 22.53, 20.292], [11.6, 19.846, 20.292], [11.6, 17.162, 20.292], [11.6, 14.479, 20.292], [11.6, 25.213, 20.292], [9.017, 22.53, 20.292], [9.017, 19.846, 20.292], [9.017, 17.162, 20.292], [9.017, 14.479, 20.292], [9.017, 25.213, 20.292], [14.182, 22.53, 20.292], [14.182, 19.846, 20.292], [14.182, 17.162, 20.292], [14.182, 14.479, 20.292], [14.182, 25.213, 20.292], [12.891, 23.871, 22.238], [12.891, 21.188, 22.238], [12.891, 18.504, 22.238], [12.891, 15.821, 22.238], [12.891, 13.137, 22.238], [10.308, 23.871, 22.238], [10.308, 21.188, 22.238], [10.308, 18.504, 22.238], [10.308, 15.821, 22.238], [10.308, 13.137, 22.238], [7.726, 23.871, 22.238], [7.726, 21.188, 22.238], [7.726, 18.504, 22.238], [7.726, 15.821, 22.238], [7.726, 13.137, 22.238]]}, "run_times": ["search of a film's placings with PET-MAD (132 atoms): 81 s on 16 vCPUs (AMD EPYC).", "r²SCAN+rVV10 relaxation of a slab, 5 runs (60 to 132 atoms): 41 to 606 s each on 16 vCPUs (AMD EPYC, Intel Xeon).", "r²SCAN+rVV10 levels of a slab (132 atoms): 98 s on 16 vCPUs (AMD EPYC)."]}